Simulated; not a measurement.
{"formula": "PbUO4", "space_group": "Pbcm", "property": "point defect", "of": {"defect": "Pb vacancy"}, "method": {"name": "r²SCAN supercell at one k-point, searched from several starting structures in PBEsol, corrected for its size, and set against HSE06's band edges", "program": "VASP 6.6.1, with our DFT code for the band edges and the permittivity, and pydefect 0.10.1 for the correction"}, "notes": ["Charges from +4 to −2 were calculated, in a supercell of 48 atoms whose images lie 9.7 Å apart. There, at one mean-value k-point, away from Γ, VASP relaxed 30 defect structures with PBEsol, and then, with r²SCAN, the best at each charge that the defect held. A relaxation stops, often at its first step in the second functional, once it is predicted to gain under 4 meV more in the first or 8 meV in the second, and that gain is counted. One that runs out of steps may have up to 50 meV left. The size correction (after Kumagai and Oba) uses a static permittivity of 24 to 52 by axis.", "The remaining notes are on the crystal's structure and ground state.", "Where empty 5f levels set the gap, that in r²SCAN can be far narrower than a hybrid functional's, and we haven't tested it against measurement.", "With spin–orbit coupling a gap in r²SCAN is usually too narrow, so it needn't be nearer the real one than the gap without."], "caution": "Some of these results are doubtful; see the notes after them.", "structure": {"cell": {"a": 5.586, "b": 7.98, "c": 8.248}, "sites": [["Pb", "4d", 0.4947, 0.2049, 0.25], ["U", "4a", 0, 0, 0], ["O", "4c", 0.8425, 0.25, 0], ["O", "4d", 0.1357, 0.0395, 0.25], ["O", "8e", 0.2963, 0.0863, 0.5782]], "relaxed_in": "r²SCAN", "starting_structure": "a calculated one from the Materials Project"}, "values": {"host_band_gap_eV": 3.14, "stable_charges": [2, 0, -2], "further_charges_may_be_stable": true, "transition_levels": [{"charges": "+2/0", "above_valence_band_eV": 0.06, "below_conduction_band_eV": 3.08}, {"charges": "0/-2", "above_valence_band_eV": 0.41, "below_conduction_band_eV": 2.73}], "formation_energy_with_fermi_level_at_valence_band_top_eV": {"+3": null, "+2": 3.07, "+1": 3.37, "0": 3.19, "-2": 4.01}, "formation_energy_with_fermi_level_in_mid_gap_eV": 0.87, "growth_for_these_energies": {"favours_the_defect": "most", "chemical_potentials_from_elements_at_0_K_eV": {"Pb": -1.95}, "in_equilibrium_with": ["O₂ gas at 1000 K and 1 bar", "solid U₃O₈"]}, "opposite_growth": {"chemical_potentials_from_elements_at_0_K_eV": {"Pb": -0.68}, "in_equilibrium_with": ["solid Pb₃UO₆ from the Materials Project", "solid Pb₃U₄O₁₃ (structure by analogy)"], "adds_to_formation_energy_eV": 1.27}, "unpaired_electrons": {"+2": 2, "0": 0, "-2": 0}}, "ground_state": {"method": "r²SCAN", "program": "our DFT code", "energy_above_hull_meV_per_atom": 0, "magnetic_order": "none"}, "notes_on_the_results": {"notes": ["Aligned by the mean electrostatic potential, HSE06's valence-band top lies 0.54 eV below r²SCAN's, and its conduction-band bottom 0.92 eV above r²SCAN's, whose gap is 1.68 eV with the supercell's settings. These values leave out spin–orbit coupling, which narrows the ground state's gap by 0.31 eV. Unless it is said below, a deep level stays put while those edges move, so its depth changes by that edge's shift.", "The level (+2/0) takes more than one electron at once (negative U), and there the charge +1 lies 0.23 eV higher. The level (0/−2) takes more than one electron at once (negative U), and there the charge −1 lies 0.36 eV higher by a hydrogen-like estimate.", "At a charge of −2, its 5 nearest O (at first 2.40 to 2.86 Å away) move about 0.15 Å outwards. At a charge of 0, its 5 nearest O (at first 2.40 to 2.86 Å away) move by up to 0.3 Å outwards. At a charge of +2, with two unpaired electrons and 88% of the atoms' spin on two O, one O atom nearby moves 2.4 Å, into the empty site, and then has 1 O at 1.25 Å, while one other O atom moves 1.4 Å.", "At a charge of +2 and 0 at least one starting structure didn't settle, or rearranged the whole cell, and is left out. At a charge of 0 or above, the vacancy's holes can bond the anions around it in many ways. So further starting structures brought those anions together, or moved one towards the empty site. The most promising new structures, if any, were also relaxed in r²SCAN, and count where it finds them clearly lower. A still lower one isn't ruled out. Much of the conduction-band bottom lies on U, whose 5f levels r²SCAN misplaces, so the defect's levels are less sure than usual. That near the valence-band top, and at so high a charge, (+2/0) may not lie in the gap at all, given the error of the correction for the cell's size.", "Where this defect's charge is +4, +3, +2 or +1, an atom has left its site, or a carrier lies some way off, so the defect has no clear centre. The size correction's point charge is then put at whichever of several places, among the defect's parts, makes the correction largest. One point charge describes so extended a defect only roughly, so those energies and their levels are less sure.", "With the Fermi level at the conduction-band bottom, U on Pb's site and a distant vacancy of U together cost 2.3 eV less, so there this vacancy may turn into such a pair.", "O₂ is taken as no richer than at 1000 K and 1 bar, and all else is at 0 K. With the Fermi level less than 1.13 eV below the conduction-band bottom its energy is below zero, so it would form until it had pushed the Fermi level back.", "At a charge of +3, where it isn't stable, the last carriers may be the band's own, which only so small a cell holds near the defect. The level (+2/0) lies inside r²SCAN's own valence band, and would leave the gap if it moved with that edge to HSE06's. Each charge's spin was chosen at a k-point that splits degenerate levels, and in PBEsol unless another came close there, so a higher one may be the true one. Only the nearest neighbours are listed, so longer bonds may be left out. In such a compound of Pb, HSE06's gap may be too wide as well as too narrow, and the levels' depths err with it. The edges' error also passes into the formation energies of charged states, and of those with a shallow or localised carrier.", "Any figure here that rests on the energy at a charge of +4 may be only rough. The size correction takes the defect for one point charge, which fits at least one of its states there poorly.", "Separate calculations, on this crystal or similar ones, suggest that, at a charge of +4, the vacancy may have a lower structure than this search found, in which an atom of another element has left its own site for the empty one. So the values that this is estimated to change most aren't given, and others may be off by some tenths of an eV. The other values and notes are for the structures that were found, which may persist behind a barrier that wasn't calculated.", "At one or more charges, the potentials at the distant atoms, on which the correction for the supercell's size is aligned, disagree among themselves. So that correction is unusually uncertain there, and the values that it's likeliest to spoil aren't given."], "on_the_method": {"known_error": "This sort of defect wasn't checked systematically, but donors' levels deeper than 0.1 eV were 0.4 eV from measured ones on average, and anion vacancies' 0.6 eV; formation energies were 0.5 eV off for Schottky and Frenkel pairs, nearly all in halides, and a like calculation of neutral oxygen vacancies was 0.8 eV off."}}, "run_times": {"this_property": ["Our DFT code, r²SCAN single point (24 atoms, 24 k-points): 27 s on 4 vCPUs (AMD EPYC).", "Our DFT code, HSE06 single point (24 atoms, 36 k-points): 97 s on 16 vCPUs (AMD EPYC).", "Our DFT code, r²SCAN single point with band energies (24 atoms, 54 k-points, bands at 4 k-points): 12 s on 4 vCPUs (AMD EPYC).", "Our DFT code, r²SCAN DFPT Γ-point phonons, permittivity and Born charges with their ground state (24 atoms, 48 k-points, 192-point k-mesh for the field's response in a reduced basis): 17 min on 16 vCPUs (AMD EPYC).", "pydefect, finite-size charge corrections, 35 runs: 2 to 3 s each on 4 vCPUs, summing to 93 s.", "Its runs, timed or not, include those on the perfect crystal, and any on an element, but not those behind its hull of competing phases."]}}